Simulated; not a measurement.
{"formula": "K3HCl2", "space_group": "Immm", "property": "effective masses", "method": {"name": "r²SCAN+rVV10 without spin–orbit coupling or phonons, as the bare bands' conductivity masses, averaged over each edge's carriers at 300 K", "program": "The DFT code and BoltzTraP2 26.3.1", "known_error": "We have no test on bands as narrow as its holes', whose masses depend strongly on the functional, and whose real carriers often hop as small polarons, while in our tests the electrons' masses of 12 semiconductors were 8% off HSE06's."}, "notes": ["A carrier's mass is the harmonic mean over directions.", "The distance to the next band is the least at one k-point, among the states within 0.1 eV of the edge.", "Values are capped at 50 mₑ. A heavier mass is only rough, and the interpolation's noise can make it far too light.", "Coordinates of k are in the reciprocal axes of the conventional cell.", "The remaining notes are on the crystal's structure and ground state.", "The gap in r²SCAN+rVV10 is typically 20 to 30% too narrow, by our tests."], "values": {"electron_mass_mₑ": 1.2, "electron_masses_by_direction_mₑ": {"along a": 0.88, "along b": 1.2, "along c": 2.0}, "electron_density_of_states_mass_mₑ": 2.7, "effective_density_of_conduction_states_at_300_K_per_cm3": 1.1e+20, "conduction_bottom_at": "zone-boundary point k = (0, 0.5, 0.5)", "distance_to_the_next_conduction_band_eV": 0.53, "hole_mass_mₑ": 4.9, "hole_masses_by_direction_mₑ": {"along a": 3.0, "along b": 3.6, "along c": "over 50"}, "hole_density_of_states_mass_mₑ": 7.4, "effective_density_of_valence_states_at_300_K_per_cm3": 5.1e+20, "valence_top_at": "zone-boundary point k = (0.5, 0.5, 0.5)", "distance_to_the_next_valence_band_eV": 2.21}, "structure": {"cell": {"a": 4.267, "b": 6.137, "c": 12.896}, "sites": [["K", "2a", 0, 0, 0], ["K", "4i", 0, 0, 0.3474], ["H", "2d", 0.5, 0, 0.5], ["Cl", "4j", 0.5, 0, 0.1704]], "relaxed_in": "r²SCAN+rVV10", "starting_structure": "a calculated one from the Alexandria database"}, "ground_state": {"method": "r²SCAN+rVV10", "program": "dft", "energy_above_hull_meV_per_atom": 16, "magnetic_order": "none"}, "notes_on_the_results": {"notes": ["Holes, whose edge lies at the zone-boundary point k = (0.5, 0.5, 0.5): 3.03 mₑ along a, 3.57 along b and 1700 along c, with a harmonic mean of 4.91. Their density-of-states mass, with all bands and valleys, is 7.43 mₑ. At the edge's own wavevector, the next band lies 2.44 eV lower. Among the states within 0.1 eV of the edge, that vertical distance falls to about 2.21 eV."]}, "run_times": {"this_property": ["r²SCAN+rVV10 single point with band energies (6 atoms, 72 k-points, bands at 65 k-points): 15 s on 4 vCPUs (Intel Xeon).", "r²SCAN+rVV10 single point with band energies, 4 runs (6 atoms, 72 k-points): from 7 s (bands at 253 k-points) to 10 s (bands at 281 k-points) on 16 vCPUs (Intel Xeon), summing to 32 s.", "BoltzTraP2, band interpolation and Boltzmann transport (6 atoms, 2 bands, 559 irreducible k-points): 4 s on 4 vCPUs (AMD EPYC).", "Together these used 9.8 vCPU-minutes."]}}